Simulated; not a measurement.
{"formula": "GeSb4S7", "space_group": "P2_1/m", "property": "point defect", "of": {"defect": "Ge vacancy"}, "method": {"name": "HSE06 supercell at one k-point, with the atoms held where r²SCAN+rVV10 left them after a search in PBEsol, and corrected for its size", "program": "VASP 6.6.1, with our DFT code for the band gap and the permittivities, and pydefect 0.10.1 for the correction", "known_error": "This sort of defect wasn't checked systematically, but donors' levels deeper than 0.1 eV were 0.3 eV from measured ones on average, and anion vacancies' 0.5 eV."}, "notes": ["Charges from +2 to −2 were calculated, in a supercell of 72 atoms whose images lie 11.3 Å apart. There, at one mean-value k-point, away from Γ, VASP relaxed 24 defect structures with PBEsol, and then, with r²SCAN+rVV10, the best at each charge that the defect held. A relaxation stops, often at its first step in the second functional, once it is predicted to gain under 4 meV more in the first or 8 meV in the second, and that gain is counted. One that runs out of steps may have up to 50 meV left. The size correction (after Kumagai and Oba) uses a static permittivity of 11 to 90 by axis.", "At a charge of 0 or above, the vacancy's holes can bond the anions around it in many ways. So further starting structures brought those anions together, or moved one towards the empty site. The most promising new structures, if any, were also relaxed in r²SCAN+rVV10, and count where it finds them clearly lower. A still lower one isn't ruled out.", "Only the nearest neighbours are listed, so longer bonds may be left out.", "The remaining notes are on the crystal's structure and ground state.", "The gap in r²SCAN+rVV10 is typically 20 to 30% too narrow, by our tests."], "caution": "The crystal's structure or ground state is in some doubt; see the notes after the results.", "structure": {"cell": {"a": 11.343, "b": 3.814, "c": 13.97, "beta": 104.97}, "sites": [["Ge", "2e", 0.1377, 0.25, 0.2924], ["Sb", "2e", 0.4245, 0.25, 0.8759], ["Sb", "2e", 0.555, 0.25, 0.613], ["Sb", "2e", 0.8378, 0.25, 0.0272], ["Sb", "2e", 0.8479, 0.25, 0.4515], ["S", "2e", 0.0099, 0.25, 0.6088], ["S", "2e", 0.026, 0.25, 0.8923], ["S", "2e", 0.261, 0.25, 0.4617], ["S", "2e", 0.3926, 0.25, 0.0434], ["S", "2e", 0.5409, 0.25, 0.3172], ["S", "2e", 0.7386, 0.25, 0.7524], ["S", "2e", 0.7467, 0.25, 0.1744]], "relaxed_in": "r²SCAN+rVV10", "starting_structure": "a guess, made by putting other elements into another crystal's structure, and relaxing or resizing it with learned potentials"}, "values": {"host_band_gap_eV": 1.63, "stable_charges": [2, -2], "transition_levels": [{"charges": "+2/-2", "above_valence_band_eV": 0.65, "below_conduction_band_eV": 0.98}]}, "ground_state": {"method": "r²SCAN+rVV10", "program": "our DFT code", "energy_above_hull_meV_per_atom": 25, "magnetic_order": "none"}, "notes_on_the_results": {"notes": ["VASP then ran HSE06 on six of the defect's structures and on the perfect cell, with the atoms held. Those are the states that were stable in r²SCAN or might become so, and the hybrid hasn't tested any other charge. The valence-band top is the perfect cell's highest level, moved by r²SCAN's step from its k-point to the true top, and the gap of 1.6 eV is HSE06's by our DFT code. These values leave out spin–orbit coupling, which narrows the ground state's gap by 0.03 eV.", "As the Fermi level rises through the gap, the defect's charge goes from +2 to −2. (+2/−2) lies 0.65 eV above the valence-band top and 0.98 eV below the conduction-band bottom. It takes more than one electron at once (negative U), and there the charge +1 lies 0.93 eV higher, 0 lies 0.48 eV higher and −1 lies 0.52 eV higher.", "Counting from the valence-band top, the study from r²SCAN+rVV10's energies, in the same gap, has (+2/−2) at 0.52 eV.", "At a charge of −2, its 3 nearest S (at first 2.42 to 2.54 Å away) move about 0.15 Å outwards. At a charge of +2, one S atom nearby moves 1.0 Å towards the site, and then has 1 Ge at 2.23 Å and 1 Sb at 2.52 Å, while 5 other S atoms move 0.5 to 1.0 Å, and two S have formed a bond of 2.07 Å.", "The remaining notes are on the crystal's structure and ground state.", "Learned potentials relaxed some other structures of this formula and put them higher, and DFT didn't calculate them, so one may still be lower."]}, "run_times": {"this_property": ["Our DFT code, r²SCAN single point (24 atoms, 18 k-points): 16 s on 4 vCPUs (AMD EPYC).", "Our DFT code, r²SCAN single point (24 atoms, 72 k-points): 10 s on 16 vCPUs (AMD EPYC).", "Our DFT code, r²SCAN single point with band energies, 3 runs (24 atoms): from 12 s (42 k-points, bands at 4 k-points) to 15 s (18 k-points, bands at 26 k-points) on 16 vCPUs (AMD EPYC), summing to 42 s.", "Our DFT code, HSE06 single point with band energies (24 atoms, 30 k-points, bands at 4 k-points): 5.1 min on 32 vCPUs (AMD EPYC).", "Our DFT code, r²SCAN DFPT Γ-point phonons, permittivity and Born charges with their ground state (24 atoms, 42 k-points, further k-points of its own for the field's response): 3.6 min on 16 vCPUs (AMD EPYC).", "Our DFT code, r²SCAN DFPT Γ-point phonons with their ground state (24 atoms, 160 k-points): 11 min on 16 vCPUs (AMD EPYC).", "pydefect, finite-size charge corrections, 29 runs: 2 to 7 s each on 4 vCPUs (Intel Xeon), summing to 79 s.", "Its runs, timed or not, include those on the perfect crystal, and the semilocal search for the defect's structures."]}}